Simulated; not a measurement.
{"formula": "RbKHgO", "space_group": "Imm2", "property": "refractive index and optical absorption", "method": {"name": "r²SCAN+rVV10 by independent particles, moved to HSE06's gap, without excitons, local fields, phonons or spin–orbit coupling", "program": "dft", "known_error": "In our tests on 54 crystals with direct gaps over 1.2 eV, it missed the refractive index measured below the gap by 3% on average, while Abbe numbers were about a quarter too high, and absorption near the edge was often only half the measured."}, "notes": ["If p, d or f levels of Hg form a band edge, spin–orbit coupling mixes them, which can shrink the spread between polarisations.", "The onsets share the error of HSE06's gap. In our tests on 150 semiconductors to which it gave 1 to 4 eV, HSE06 missed the measured gap by 0.3 eV on average, and was up to about 1 eV too narrow in ionic ones.", "Coordinates of k are in the reciprocal axes of the conventional cell.", "The remaining notes are on the crystal's structure and ground state.", "Without spin–orbit coupling, a narrow gap in r²SCAN+rVV10 of a compound of Sb, Te, Hg or Tl can be too wide as well as too narrow."], "structure": {"cell": {"a": 3.747, "b": 4.569, "c": 13.371}, "sites": [["Rb", "2a", 0, 0, 0], ["K", "2b", 0, 0.5, 0.1702], ["Hg", "2a", 0, 0, 0.3661], ["O", "2a", 0, 0, 0.535]], "relaxed_in": "r²SCAN+rVV10", "starting_structure": "a calculated one from the Alexandria database"}, "values": {"refractive_index_at_long_wavelengths": 2.21, "electronic_permittivity": 4.89, "refractive_index_at_589_nm": 2.15, "refractive_index_at_589_nm_by_polarisation": {"along a": 1.36, "along b": 2.55, "along c": 2.53}, "birefringence_at_long_wavelengths": 0.298, "birefringence_at_589_nm": 1.194, "abbe_number": null, "onset_of_direct_absorption_at_1_per_μm_eV": 1.76, "onset_above_band_gap_eV": 0.57, "onset_of_direct_absorption_at_10_per_μm_eV": 1.78, "direct_absorption_at_589_nm_per_μm": 25, "efficiency_of_an_ideal_solar_cell_0.5_μm_thick_by_direct_absorption_percent": 16.7}, "ground_state": {"method": "r²SCAN+rVV10", "program": "dft", "energy_above_hull_meV_per_atom": 89, "magnetic_order": "none"}, "notes_on_the_results": {"notes": ["Every transition is moved up by 0.42 eV, which makes the least direct gap 1.76 eV, as in HSE06. The band gap in HSE06 is 1.18 eV, and without phonons nothing is absorbed between the two.", "The transition across r²SCAN+rVV10's least direct gap, at a point near k = (0.51, 0.02, 0.07), is allowed: its Kane energy 2|p|²/m is 1.00 eV, as a mean over polarisations (3.0 along a, 0.00 along b and 0.00 along c).", "Some polarisation reaches 1 per μm at 1.76 eV, and at 1.97 eV all of them do, a spread of 0.21 eV. By axis, it is first reached at 1.76 eV along a, 1.94 eV along b and 1.97 eV along c.", "Up to 9 eV, the mean ε₂, smoothed by 0.1 eV, has peaks of 5.7 at 1.9 eV, 3.2 at 3.0 eV, 6.0 at 4.8 eV and 1.8 at 8.3 eV.", "Light of 589 nm lies above the direct gap, so the index there is the real part of a complex one, which we haven't tested and which can change fast with the wavelength. The mean index doesn't rise from 656 nm to 486, where it is 2.99 and 1.79, so it has no Abbe number.", "The mean indices, the absorption, its onsets and the efficiency are from n and k averaged over the three principal polarisations, whose permittivities are the eigenvalues of the complex tensor. The electronic permittivity is the mean of those eigenvalues in the static limit, and so needn't be the mean index squared. At 589 nm the three polarisations have indices of 1.36, 2.53 and 2.55, and coefficients 4πk/λ of 47, 4.5 and 22 per μm. Where the polarisations differ much, a real film or powder can be far from their mean, depending on its grains' size and orientation. Strong transitions at lower photon energies push at least one polarisation's ε₁ near or below zero there. Local fields and those transitions' lifetimes would move and weaken that resonance, so the values at this wavelength are only rough.", "Sunlight (AM1.5G) offers 40.9 mA/cm² above the band gap of 1.18 eV, of which a film 500 nm thick on a mirror, with no reflection at its front, absorbs 20.9 by direct transitions. With only the radiative loss of a perfect absorber with that gap, a film's efficiency would be 16.7%. With so indirect a gap a real film also absorbs with a phonon's help, as silicon does, and could be far more efficient."]}, "run_times": {"this_property": ["HSE06 single point with band energies (4 atoms, 144 k-points, bands at 7 k-points): 13 s on 16 vCPUs (Intel Xeon).", "HSE06 single point with band energies (4 atoms, 40 k-points, bands at 5 k-points): 15 s on 16 vCPUs (Intel Xeon).", "r²SCAN+rVV10 single point with independent-particle optics (4 atoms, 288 k-points, 144-point k-mesh for the optics, 43 bands, k·p interpolation between the k-points): 36 s on 4 vCPUs (Intel Xeon).", "r²SCAN+rVV10 single point with independent-particle optics (4 atoms, 288 k-points, 1 k-point for the optics, 8 empty bands): 24 s on 4 vCPUs (Intel Xeon).", "Together these used 11 vCPU-minutes.", "Of these, the runs added for an absorption spectrum (methods run: r²SCAN+rVV10) used 4.0 vCPU-minutes.", "A calculation may also rest on runs that weren't added for it."]}}